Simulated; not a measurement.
{"formula": "RuAsSe", "space_group": "P2_1", "property": "point defect", "of": {"defect": "Br on Se's site", "site": ["Se", "2a", 0.3461, 0.8808, 0.8799]}, "method": {"name": "HSE06 supercell at one k-point, with the atoms held where r²SCAN left them after a search in PBEsol, and corrected for its size", "program": "VASP 6.6.1, with our DFT code for the band gap and the permittivities, and pydefect 0.10.1 for the correction"}, "notes": ["Charges from +1 to −1 were calculated, in a supercell of 72 atoms whose images lie 11.5 Å apart. There, at one mean-value k-point, away from Γ, VASP relaxed eleven defect structures with PBEsol, and then, with r²SCAN, the best at each charge that the defect held. A relaxation stops, often at its first step in the second functional, once it is predicted to gain under 4 meV more in the first or 8 meV in the second, and that gain is counted. One that runs out of steps may have up to 50 meV left. The size correction (after Kumagai and Oba) uses a static permittivity of 23 to 26 by axis. Of two sites it is on the one that is lowest at a charge of +1, by 0.18 eV in PBEsol. Its other charges were started only there, and on another site its levels may differ.", "Only the nearest neighbours are listed, so longer bonds may be left out."], "caution": "Some of these results are doubtful; see the notes after them.", "values": {"host_band_gap_eV": 1.69, "stable_charges": [1, 0], "further_charges_may_be_stable": true, "transition_levels": [{"charges": "+1/0", "above_valence_band_eV": null, "below_conduction_band_eV": null}]}, "structure": {"cell": {"a": 6.12, "b": 6.09, "c": 6.201, "beta": 112.98}, "sites": [["Ru", "2a", 0.2243, 0, 0.4571], ["Ru", "2a", 0.2247, 0.4985, 0.9591], ["As", "2a", 0.1553, 0.1397, 0.0737], ["As", "2a", 0.3501, 0.6332, 0.3758], ["Se", "2a", 0.1603, 0.3748, 0.5672], ["Se", "2a", 0.3461, 0.8808, 0.8799]], "relaxed_in": "r²SCAN", "starting_structure": "a calculated one from the Open Quantum Materials Database"}, "ground_state": {"method": "r²SCAN", "program": "our DFT code", "energy_above_hull_meV_per_atom": 33, "magnetic_order": "none"}, "notes_on_the_results": {"notes": ["VASP then ran HSE06 on two of the defect's structures and on the perfect cell, with the atoms held. Those are the states that were stable in r²SCAN or might become so, and the hybrid hasn't tested any other charge. The valence-band top is the perfect cell's highest level, moved by r²SCAN's step from its k-point to the true top, and the gap of 1.7 eV is HSE06's by our DFT code.", "A carrier is widely spread in the hybrid. In so small a cell its exchange with itself and the size correction then make its level too deep, so that isn't settled.", "As the Fermi level rises through the gap, the defect's charge goes from +1 to 0. (+1/0) isn't settled, and came out 1.24 eV above the valence-band top and 0.45 eV below the conduction-band bottom. No negative state was found to be stable in the gap.", "Counting from the valence-band top, the study from r²SCAN's energies, in the same gap, has (+1/0) at 1.43 eV.", "At a charge of +1, it has 3 Ru at 2.57 Å and 1 As at 2.72 Å, where Se had 3 Ru at 2.52 to 2.55 Å and 1 As at 2.53 Å. At a charge of 0, with one unpaired electron and 58% of the atoms' spin on two Ru, it has 3 Ru at 2.57 to 2.63 Å and 1 As at 2.70 Å, where Se had 3 Ru at 2.52 to 2.55 Å and 1 As at 2.53 Å.", "At a charge of 0 a carrier has a wide orbital, which in so small a cell gains up to 0.10 eV too much by exchange with itself, so it may be bound that much less.", "This method has missed carriers that trap themselves on low-spin Co in its oxides, so it may miss one on Ru here, and a level near a band edge may in truth be deeper. At a charge of −1 the extra electrons spread widely from each of the search's usual starting structures that settled in PBEsol, whose conduction band lies too low. So four distorted starting structures were relaxed again at a k-point where that band lies 0.23 eV higher. None gave a settled structure with those electrons localised in the gap. A DX centre isn't ruled out.", "The remaining notes are on the crystal's structure and ground state.", "The crystal lies 33 meV per atom above another structure of this formula, one from our own calculations in space group P2_1/c.", "At its size, the gap in r²SCAN is typically 20 to 40% too narrow, by our tests, and can be under half the real one."], "on_the_method": {"known_error": "Twenty donors' levels were 0.13 eV from measured ones on average, but the eight deeper than 0.1 eV were 0.3 off and the worst 1.2."}}, "run_times": {"this_property": ["Our DFT code, r²SCAN single point (12 atoms, 48 k-points): 19 s on 4 vCPUs (Intel Xeon).", "Our DFT code, HSE06 single point with band energies (12 atoms, 72 k-points, bands at 6 k-points): 4.7 min on 16 vCPUs (Intel Xeon).", "Our DFT code, r²SCAN single point with band energies (12 atoms, 96 k-points, bands at 4 k-points): 29 s on 4 vCPUs (Intel Xeon).", "Our DFT code, r²SCAN DFPT Γ-point phonons, permittivity and Born charges with their ground state (12 atoms, 5×5×5 k-mesh, further k-points of its own for the field's response): 3.1 min on 16 vCPUs (Intel Xeon).", "pydefect, finite-size charge corrections, 12 runs: 2 to 4 s each on 4 vCPUs, summing to 30 s.", "Its runs, timed or not, include those on the perfect crystal, and the semilocal search for the defect's structures."]}}